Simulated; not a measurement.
{"material": "amorphous SiO₂/largely crystalline HfO₂ with an oxide layer of 75% Sc and 25% Ba", "family": "dipole layers between amorphous silica and largely crystalline hafnia", "design": {"dopant": "Ba", "codopant": "Sc", "share": 75}, "added_cations_1e14_per_cm2": {"Ba": 1.81, "Sc": 5.44}, "method": "Learned potentials made this structure. NEP89 quenched the two films, and PET-MAD relaxed them, and then, with every mass set to 25 u, melted the middle of the stack at 5000 K, held it at 3200 K for 4.5 ps, cooled it to 1400 K in 9 ps and then to 100 K, and relaxed it. r²SCAN at 500 eV (PAW, Γ point, dipole correction) then relaxed it for up to 12 steps, towards 0.12 eV/Å. Atoms tagged 0 stayed where the potentials put them, and those tagged 2 moved as one body. The undoped stacks' and crystalline oxides' values were calculated beforehand in the DFT code, with the same PAW files. A threshold shift is the vacuum step of a blank, which is the same stack with a layer of HfO₂, less this stack's.", "check_against_measurements": "This method missed its check: for six elements, differences between mean shifts were 0.32 V off, where 0.25 was allowed and predicting no change gives 0.44. That supports a large change's direction, and not its size. The other quantities are unchecked. No measured shift was compared for Ba. Measured with Sc alone, in other stacks: −0.05 V for a whole film of its oxide, with fixed charge taken out (Adachi et al., ECS Transactions 11(4), 157, 2007).", "limits": "There is no silicon channel, gate metal or fixed charge, and the layer was put at the interface by hand. The potentials have no explicit long-range electrostatics. PET-MAD's energies favour large dipoles more than r²SCAN's do, so it probably exaggerates differences between layers. The slab's free faces can set its gap. The melt's height is fixed by an assumed volume for each oxide, which the added thickness mostly repeats.", "note": "This is one small glass. Its step scatters from glass to glass by 0.6 to 1.2 V, depending on the layer, so only the mean of many is a prediction. A state's shares are as the DFT code divides it among the atoms, and another division would give other shares.", "zero_of_the_shifts": "The blank only adds HfO₂ to HfO₂, which should shift nothing, yet its vacuum step lies 0.26 ± 0.05 V from that of the stack with no layer, for an unknown cause. So the zero of these shifts is unsure by about that much, and those from the blank were mostly more negative than the measured ones.", "threshold_shift_of_all_cells_V": {"mean": -0.555, "standard_error": 0.081, "cells": 128, "mean_from_the_stack_with_no_layer": -0.291}, "r2SCAN": {"vacuum_step_hafnia_less_silica_eV": 0.803, "slab_gap_eV": 0.429, "highest_filled_state_shares": {"O": 0.93, "Si": 0.01, "Hf": 0.01, "Sc": 0.04, "Ba": 0.01}, "lowest_empty_state_shares": {"O": 0.43, "Si": 0.57, "Hf": 0.0, "Sc": 0.0, "Ba": 0.0}, "threshold_shift_V": -2.802, "largest_force_left_eV_per_angstrom": 0.018, "dopants": {"Ba": {"effective_coordination_number": 5.42, "oxygen_bond_angstrom": 2.72, "share_of_its_oxygens_on_Si": 0.27, "share_of_its_oxygens_on_Hf": 0.73}, "Sc": {"effective_coordination_number": 4.78, "oxygen_bond_angstrom": 2.071, "share_of_its_oxygens_on_Si": 0.22, "share_of_its_oxygens_on_Hf": 0.7}}, "Si_O_Si_bridges": 44, "oxygens_on_one_Si": 7, "O_O_bonds": 0}, "HSE06_on_that_structure": {"vacuum_step_hafnia_less_silica_eV": 0.751, "slab_gap_eV": 1.432}, "structure_from_the_learned_potentials": {"cell_angstrom": [10.5, 10.5, 29.0], "elements": "O O O O Si O O Si O O O Si O O Si O O Si O O O O O O O O O O Si O Si O Si O O Si O Si O O O O Si O Si O O Si O O Si Si Si O O Si O O O O O Si Si O Si Si O Si Si Si O O O O O O O O O O O Hf Hf O Hf Hf O O O O O O O O O O O O O Hf O Hf O Hf O O O Hf O O O O Hf O O O O O Hf O Hf O Hf Hf Hf Hf Hf Hf Hf Hf O O O Hf Hf O O Hf O O O Hf O Hf Sc Sc Sc O O O O O Ba O O Sc O Ba Sc O O Sc O", "tags": "1011110101001111001100110100100110001000100101010101011100000001010010011121111122212121112221212222221212111222111122121121111121221222222211121111111111111111111", "positions_angstrom": [[0.985, 1.924, 9.841], [8.316, 8.392, 5.437], [5.414, 3.38, 11.261], [1.867, 0.743, 12.018], [1.468, 2.177, 11.384], [9.102, 4.631, 12.929], [6.318, 6.711, 5.259], [4.07, 3.495, 10.361], [1.421, 1.264, 5.513], [6.201, 0.999, 10.324], [6.534, 1.057, 5.938], [5.37, 5.598, 5.95], [4.019, 9.994, 10.141], [4.101, 4.936, 9.558], [8.922, 8.82, 11.507], [0.15, 2.805, 12.068], [9.181, 1.003, 5.579], [1.27, 0.757, 8.81], [7.848, 9.498, 12.438], [0.646, 3.096, 15.43], [0.269, 9.429, 5.713], [5.67, 9.144, 5.745], [9.203, 7.245, 11.999], [3.294, 7.52, 9.091], [2.613, 5.385, 7.554], [6.923, 5.926, 12.323], [7.86, 4.992, 8.115], [8.038, 2.604, 7.295], [5.872, 6.63, 13.47], [3.978, 0.631, 5.714], [2.709, 4.539, 6.169], [9.101, 5.244, 10.485], [2.822, 8.888, 9.936], [3.137, 3.019, 6.467], [5.168, 0.045, 8.011], [8.206, 8.943, 8.338], [1.529, 9.72, 9.32], [0.126, 0.5, 6.096], [1.202, 4.577, 5.577], [2.591, 0.856, 7.883], [2.702, 3.255, 11.262], [9.595, 8.329, 7.759], [6.825, 8.054, 6.02], [5.294, 7.966, 12.781], [2.78, 1.459, 6.382], [4.15, 2.187, 9.369], [8.992, 4.563, 5.775], [8.474, 5.814, 12.003], [10.44, 6.802, 5.785], [5.95, 1.339, 12.905], [10.389, 5.257, 6.258], [1.352, 9.658, 12.273], [3.793, 6.082, 8.394], [10.35, 9.569, 11.613], [7.944, 2.666, 11.537], [6.392, 2.089, 11.563], [3.939, 5.173, 5.282], [8.042, 10.459, 7.772], [7.034, 8.044, 7.649], [0.086, 0.824, 7.709], [4.993, 6.322, 7.351], [9.786, 8.22, 6.144], [7.77, 4.099, 6.765], [8.347, 8.79, 9.938], [9.235, 4.966, 8.984], [4.857, 0.704, 9.448], [6.305, 4.276, 6.107], [5.329, 0.082, 6.388], [9.132, 2.967, 12.634], [7.97, 1.132, 6.66], [10.423, 5.112, 7.892], [2.301, 8.593, 11.434], [2.002, 7.138, 19.838], [9.971, 3.666, 20.057], [5.809, 7.104, 23.687], [7.245, 7.178, 19.987], [4.798, 5.29, 18.151], [7.382, 8.481, 17.739], [4.716, 0.063, 20.102], [0.561, 0.391, 15.967], [8.572, 1.853, 21.925], [1.852, 8.85, 23.313], [4.438, 0.101, 22.214], [2.176, 1.943, 17.942], [9.686, 3.603, 22.214], [6.109, 5.314, 19.601], [5.85, 5.347, 21.731], [10.052, 5.481, 18.062], [8.098, 0.631, 16.501], [7.54, 5.488, 18.129], [8.251, 7.099, 23.74], [2.999, 0.1, 23.738], [3.323, 5.351, 21.926], [9.979, 0.085, 20.044], [0.558, 7.102, 23.685], [7.183, 3.361, 19.431], [5.809, 3.6, 23.689], [0.602, 8.849, 21.728], [3.0, 3.6, 23.741], [1.851, 5.35, 23.313], [8.251, 0.1, 23.738], [7.104, 8.849, 23.315], [4.725, 7.127, 20.007], [1.852, 1.848, 23.314], [1.843, 6.83, 15.352], [0.6, 5.351, 21.727], [4.716, 3.576, 20.084], [0.801, 1.827, 19.567], [3.197, 0.123, 16.117], [3.322, 1.852, 21.925], [8.574, 8.85, 21.924], [8.571, 5.352, 21.923], [5.989, 8.318, 16.211], [4.82, 1.872, 18.021], [3.464, 3.587, 16.159], [9.986, 7.073, 20.139], [8.25, 3.602, 23.741], [5.85, 1.842, 21.732], [3.493, 7.123, 18.335], [0.599, 1.842, 21.729], [3.469, 3.645, 18.271], [7.196, 0.16, 19.393], [7.102, 1.849, 23.316], [6.106, 8.9, 19.614], [0.888, 8.891, 19.57], [0.946, 5.375, 19.604], [8.787, 3.795, 18.294], [9.601, 1.791, 15.783], [4.437, 3.602, 22.218], [5.924, 1.762, 19.66], [3.0, 7.1, 23.739], [5.85, 8.848, 21.731], [1.983, 3.608, 19.76], [9.688, 0.101, 22.212], [7.103, 5.35, 23.316], [3.322, 8.85, 21.924], [0.559, 3.602, 23.683], [4.438, 7.102, 22.215], [5.81, 0.102, 23.687], [0.559, 0.101, 23.685], [9.968, 8.705, 18.096], [8.703, 7.1, 18.596], [2.325, 5.426, 17.976], [9.688, 7.101, 22.212], [8.81, 10.434, 18.171], [3.424, 0.081, 18.179], [3.412, 5.663, 15.429], [5.866, 9.862, 15.058], [8.837, 2.098, 13.922], [9.836, 1.911, 18.096], [8.466, 3.443, 16.386], [1.972, 0.115, 19.673], [6.056, 2.021, 15.534], [6.772, 7.094, 14.8], [4.33, 7.188, 16.371], [6.049, 9.746, 13.097], [1.446, 9.34, 13.805], [10.259, 5.476, 15.332], [1.782, 9.201, 15.734], [2.231, 8.753, 17.875], [4.754, 5.578, 13.948], [2.145, 1.897, 15.956], [4.859, 8.949, 18.049]]}, "structure_after_r2SCAN": {"cell_angstrom": [10.5, 10.5, 29.0], "elements": "O O O O Si O O Si O O O Si O O Si O O Si O O O O O O O O O O Si O Si O Si O O Si O Si O O O O Si O Si O O Si O O Si Si Si O O Si O O O O O Si Si O Si Si O Si Si Si O O O O O O O O O O O Hf Hf O Hf Hf O O O O O O O O O O O O O Hf O Hf O Hf O O O Hf O O O O Hf O O O O O Hf O Hf O Hf Hf Hf Hf Hf Hf Hf Hf O O O Hf Hf O O Hf O O O Hf O Hf Sc Sc Sc O O O O O Ba O O Sc O Ba Sc O O Sc O", "tags": "1011110101001111001100110100100110001000100101010101011100000001010010011121111122212121112221212222221212111222111122121121111121221222222211121111111111111111111", "positions_angstrom": [[1.032, 1.96, 9.806], [8.316, 8.392, 5.437], [5.505, 3.42, 11.176], [1.9, 0.792, 11.982], [1.516, 2.224, 11.354], [9.122, 4.711, 12.896], [6.318, 6.711, 5.259], [4.126, 3.504, 10.339], [1.421, 1.264, 5.513], [6.262, 1.037, 10.275], [6.534, 1.057, 5.938], [5.37, 5.598, 5.95], [4.045, 10.012, 10.134], [4.121, 4.932, 9.525], [8.989, 8.888, 11.483], [0.21, 2.932, 11.971], [9.181, 1.003, 5.579], [1.27, 0.757, 8.81], [7.953, 9.626, 12.395], [1.055, 3.25, 15.166], [0.269, 9.429, 5.713], [5.67, 9.144, 5.745], [9.286, 7.32, 11.98], [3.307, 7.524, 9.09], [2.613, 5.385, 7.554], [6.961, 6.053, 12.18], [7.86, 4.992, 8.115], [8.038, 2.604, 7.295], [5.982, 6.788, 13.384], [3.978, 0.631, 5.714], [2.709, 4.539, 6.169], [9.124, 5.315, 10.46], [2.848, 8.902, 9.945], [3.137, 3.019, 6.467], [5.168, 0.045, 8.011], [8.206, 8.943, 8.338], [1.555, 9.719, 9.298], [0.126, 0.5, 6.096], [1.202, 4.577, 5.577], [2.591, 0.856, 7.883], [2.773, 3.271, 11.247], [9.595, 8.329, 7.759], [6.825, 8.054, 6.02], [5.376, 8.126, 12.712], [2.78, 1.459, 6.382], [4.177, 2.19, 9.35], [8.992, 4.563, 5.775], [8.52, 5.909, 11.979], [10.44, 6.802, 5.785], [6.031, 1.423, 12.856], [10.389, 5.257, 6.258], [1.386, 9.71, 12.276], [3.793, 6.082, 8.394], [10.418, 9.632, 11.538], [8.027, 2.715, 11.488], [6.478, 2.136, 11.508], [3.939, 5.173, 5.282], [8.042, 10.459, 7.772], [7.034, 8.044, 7.649], [0.086, 0.824, 7.709], [4.993, 6.322, 7.351], [9.786, 8.22, 6.144], [7.77, 4.099, 6.765], [8.366, 8.813, 9.928], [9.235, 4.966, 8.984], [4.891, 0.715, 9.454], [6.305, 4.276, 6.107], [5.329, 0.082, 6.388], [9.209, 3.058, 12.588], [7.97, 1.132, 6.66], [10.423, 5.112, 7.892], [2.329, 8.627, 11.441], [2.509, 7.354, 19.74], [10.485, 3.901, 19.934], [6.345, 7.33, 23.575], [7.77, 7.418, 19.887], [5.284, 5.513, 18.058], [7.85, 8.66, 17.594], [5.225, 0.281, 19.978], [0.935, 0.597, 15.983], [9.108, 2.079, 21.813], [2.388, 9.076, 23.202], [4.974, 0.327, 22.102], [2.652, 2.15, 17.858], [10.221, 3.829, 22.102], [6.608, 5.533, 19.494], [6.386, 5.574, 21.619], [10.546, 5.701, 17.932], [8.488, 0.906, 16.451], [8.03, 5.714, 18.028], [8.787, 7.325, 23.628], [3.535, 0.327, 23.626], [3.859, 5.577, 21.814], [10.489, 0.315, 19.915], [1.094, 7.329, 23.574], [7.684, 3.574, 19.312], [6.345, 3.826, 23.577], [1.137, 9.075, 21.616], [3.535, 3.826, 23.629], [2.387, 5.576, 23.201], [8.786, 0.326, 23.626], [7.64, 9.076, 23.203], [5.248, 7.35, 19.904], [2.388, 2.075, 23.202], [2.136, 7.075, 15.37], [1.136, 5.577, 21.615], [5.232, 3.789, 19.969], [1.295, 2.048, 19.463], [3.561, 0.325, 15.975], [3.858, 2.078, 21.813], [9.11, 9.076, 21.812], [9.107, 5.578, 21.812], [6.391, 8.454, 16.155], [5.299, 2.077, 17.92], [3.874, 3.761, 16.09], [10.504, 7.298, 20.013], [8.786, 3.828, 23.629], [6.386, 2.069, 21.62], [3.976, 7.346, 18.272], [1.135, 2.068, 21.618], [3.961, 3.847, 18.19], [7.7, 0.368, 19.285], [7.638, 2.075, 23.204], [6.607, 9.119, 19.51], [1.374, 9.114, 19.468], [1.442, 5.598, 19.485], [9.287, 4.025, 18.197], [10.001, 2.007, 15.687], [4.973, 3.828, 22.106], [6.434, 1.974, 19.554], [3.535, 7.326, 23.627], [6.386, 9.075, 21.619], [2.493, 3.839, 19.659], [10.224, 0.328, 22.1], [7.638, 5.577, 23.204], [3.858, 9.077, 21.812], [1.095, 3.829, 23.571], [4.973, 7.329, 22.103], [6.346, 0.328, 23.575], [1.094, 0.327, 23.574], [10.456, 8.932, 17.977], [9.199, 7.324, 18.485], [2.821, 5.643, 17.844], [10.224, 7.328, 22.1], [9.314, 10.673, 18.062], [3.894, 0.303, 18.08], [3.672, 5.858, 15.476], [6.224, 10.028, 15.073], [9.003, 2.191, 13.886], [10.319, 2.155, 17.977], [8.983, 3.717, 16.268], [2.478, 0.335, 19.581], [6.426, 2.208, 15.472], [7.004, 7.259, 14.61], [4.699, 7.384, 16.279], [6.184, 9.858, 13.134], [1.449, 9.417, 13.808], [10.593, 5.666, 15.169], [2.1, 9.385, 15.728], [2.703, 8.984, 17.791], [4.902, 5.727, 13.889], [2.555, 2.108, 15.866], [5.328, 9.146, 17.944]]}, "run_times": ["melt and quench of 2 cells with the learned potential PET-MAD, 64 runs (163 atoms): 2,089 to 5,390 s each on 4 vCPUs (AMD EPYC, Intel Xeon).", "r²SCAN relaxation, 128 runs (163 atoms): 116 to 1,160 s each on 16 vCPUs (AMD EPYC, Intel Xeon).", "HSE06 single point, 4 runs (163 atoms): 442 to 1,558 s each on 16 vCPUs (AMD EPYC, Intel Xeon)."]}